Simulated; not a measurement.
{"formula": "CaLaMnNbO6", "space_group": "Pc", "property": "relaxed structure and formation energy", "method": {"name": "r²SCAN+U (U = 1.7 eV on Mn)", "program": "dft", "known_error": "On oxides and halides with a U in our tests, it missed measured formation enthalpies by 0.03 eV per atom and volumes by 1% on average. Its competing phases and elements may have used any of our builds. Put on one zero, their energies agreed within 0.13 meV per atom in nine of ten, but about one magnetic run in fifty ended in another state."}, "notes": ["A learned potential took the relaxation's first steps, and DFT finished it. No distortion of lower symmetry was looked for, except any that an order of spins or orbitals brings, so the crystal may be unstable against one.", "The hull is built from a list of measured and predicted phases of these elements, in the same method. Most of those were relaxed by a learned potential and then loosely by DFT, which in a few left the potential's cell as it was.", "The energies of the metals with a U, and of O₂, F₂ and Cl₂, each have a shift that is fitted to measured formation enthalpies.", "A label such as O1 counts that element's sites, in the structure's order.", "Its gap is called direct or indirect in the zone of the magnetic cell, which is twice as large as the crystal's primitive cell and folds its bands.", "In our tests on oxides of divalent Mn or Ni, the gap in r²SCAN with a U was mostly too narrow, by up to 1.8 eV.", "r²SCAN+U can choose the wrong magnetic order, or give one to a crystal that really has none."], "structure": {"cell": {"a": 6.045, "b": 6.23, "c": 9.45, "beta": 129.16}, "sites": [["Ca", "2a", 0, 0.1552, 0], ["La", "2a", 0.4985, 0.1495, 0.4985], ["Mn", "2a", 0.2357, 0.3102, 0.7517], ["Nb", "2a", 0.8103, 0.3007, 0.2485], ["O", "2a", 0.0195, 0.0548, 0.7564], ["O", "2a", 0.1034, 0.2274, 0.5031], ["O", "2a", 0.1359, 0.3812, 0.2483], ["O", "2a", 0.5413, 0.1103, 0.2378], ["O", "2a", 0.6109, 0.2273, 0.9927], ["O", "2a", 0.6988, 0.424, 0.7496]], "relaxed_in": "r²SCAN+U (U = 1.7 eV on Mn)", "before_relaxation": {"source": "a calculated one from the Alexandria database", "space_group": "Pc", "cell": {"a": 6.178, "b": 6.356, "c": 9.523, "beta": 129.92}, "sites": [["Ca", "2a", 0, 0.1486, 0], ["La", "2a", 0.4983, 0.1418, 0.4993], ["Mn", "2a", 0.2306, 0.3159, 0.752], ["Nb", "2a", 0.8179, 0.3033, 0.2495], ["O", "2a", 0.0229, 0.0587, 0.7561], ["O", "2a", 0.1189, 0.2257, 0.5074], ["O", "2a", 0.1456, 0.3741, 0.2497], ["O", "2a", 0.5526, 0.1146, 0.241], ["O", "2a", 0.6148, 0.225, 0.9902], ["O", "2a", 0.714, 0.4206, 0.7492]]}}, "values": {"formation_energy_eV_per_atom": -3.145, "energy_above_hull_meV_per_atom": 50, "band_gap_eV": 2.98, "gap_is_direct": true, "least_direct_gap_eV": 2.98, "density_g_per_cm3": 5.09, "volume_Å3_per_atom": 13.8, "magnetic_order": "antiferromagnetic", "kind_of_order_is_decided_in_this_method": true, "net_moment_μB_per_formula_unit": 0.0, "dimensions_of_bonding": 3, "is_polar": true, "nearest_neighbours_Å": {"Nb–O": 1.85, "Mn–O": 2.01, "Ca–O": 2.35, "La–O": 2.44}, "neighbours": {"Ca": "8 O at 2.35 to 2.81 Å", "La": "8 O at 2.44 to 2.66 Å", "Mn": "5 O (4 at 2.01 to 2.08 and 1 at 2.90 Å) [2 more O at 3.26 to 3.31 Å]", "Nb": "6 O (5 at 1.85 to 2.03 and 1 at 2.53 Å) [NbO₆ octahedron, uneven bonds, angles 73 to 106°]", "O1": "1 Mn at 2.08 Å, 2 Ca at 2.46 and 2.69 Å, 1 Nb at 2.53 Å and 2 La at 2.55 and 2.62 Å", "O2, O3 and O5": "1 Nb at 1.94 to 2.03 Å, 1 Mn at 2.01 to 2.02 Å (Nb–O–Mn 121 to 140°), 1 Ca at 2.35 to 2.46 Å and 1 La at 2.44 to 2.47 Å", "O4": "1 Nb at 1.96 Å, 2 Ca at 2.56 and 2.81 Å and 2 La at 2.65 and 2.66 Å", "O6": "1 Nb at 1.85 Å, 1 Ca at 2.51 Å, 1 La at 2.53 Å and 1 Mn at 2.90 Å"}, "shortest_distances_of_other_pairs_Å": {"Ca–Nb": 3.32, "La–Nb": 3.37, "La–Mn": 3.39, "Ca–Mn": 3.44, "Mn–Nb": 3.52, "Ca–La": 3.57}, "lowest_mixture_of_other_formulas": [{"formula": "Ca4Nb2O9", "space_group": "P2_1/c", "share_of_atoms": 0.375, "formation_energy_eV_per_atom": -3.332, "structure_is_from": "the Materials Project"}, {"formula": "La3NbO7", "space_group": "Pnma", "share_of_atoms": 0.275, "formation_energy_eV_per_atom": -3.672, "structure_is_from": "the Materials Project"}, {"formula": "MnO", "space_group": "Fm-3m", "share_of_atoms": 0.2, "formation_energy_eV_per_atom": -1.97, "structure_is_from": "the Materials Project"}, {"formula": "LaNbO4", "space_group": "C2/c", "share_of_atoms": 0.15, "formation_energy_eV_per_atom": -3.523, "structure_is_from": "the Materials Project"}], "energy_above_that_mixture_meV_per_atom": 37}, "notes_on_the_results": {"notes": ["Through its 8 O, Ca shares faces with 4 La and 2 Nb, edges with 2 Mn, and corners with 4 Ca, 2 Mn and 2 Nb. Through its 8 O, La shares faces with 4 Ca and 2 Nb, edges with 2 Mn, and corners with 4 La, 2 Mn and 2 Nb. Through its 5 O, Mn shares edges with 2 Ca and 2 La, and corners with 2 Ca, 2 La and 5 Nb. Through its 6 O, Nb shares faces with 2 Ca and 2 La, and corners with 2 Ca, 2 La and 5 Mn.", "The formation energy is relative to fcc Ca, double hcp La, Mn's fitted energy, bcc Nb and O₂'s fitted energy.", "The crystal lies 50 meV per atom above another structure of this formula, one from the Materials Project in space group Pc too but with its atoms arranged differently. That structure has a formation energy of −3.195 eV per atom and 12.8 Å³ per atom, and is listed with 20 atoms in its primitive cell. On its own mesh of k-points, that structure's gap is 2.2 eV in r²SCAN+U (a full calculation may find another magnetic order, and a gap that differs by about 1 eV).", "Occupations of the d shells' natural orbitals, out of 1 for each spin, with U = 1.7 eV on Mn: Mn, majority 0.99 × 2, 0.98 × 2, 0.97 and minority 0.10, 0.07 × 2, 0.04 × 2."]}, "run_times": {"relaxation_and_ground_state": ["The learned potential PET-OMat, first guess at the structure, which DFT may not use (20 atoms): 9 s on 4 vCPUs (Intel Xeon).", "r²SCAN+U single point, 6 runs (20 atoms, spin-polarised): from 19 s (32 k-points, light settings) to 33 s (36 k-points) on 4 vCPUs (Intel Xeon), summing to 2.3 min.", "r²SCAN+U single point, 14 runs (spin-polarised): from 11 s (40 atoms, 16 k-points, light settings) to 1.7 min (40 atoms, 75 k-points) on 16 vCPUs, summing to 7.3 min.", "r²SCAN+U relaxation (20 atoms, 36 k-points, spin-polarised, 7 steps): 39 s on 16 vCPUs (Intel Xeon).", "r²SCAN+U single point with band energies, 2 runs (40 atoms, 75 k-points, spin-polarised): 85 s (bands at 26 k-points) and 3.8 min (bands at 69 k-points) on 16 vCPUs.", "Together these used 3.7 vCPU-hours."]}}